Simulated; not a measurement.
{"fragment": "Ti(C2H5)Br3", "formula": "TiC2H5Br3", "face": "γ-TiAl(110)", "about": "Part of a network of reactions for the thermal atomic layer deposition of TiAl on itself. The slab was cut from the crystal at rev-vdW-DF2's lattice (a = 2.808, c = 4.064 Å), and is 8.4 Å thick, with its lowest 57% of atoms held and Al outermost. Its indices are those of the usual four-atom cell, whose a is √2 times that one. In rev-vdW-DF2 it had the lowest surface energy, by only 1 to 3%, of 8 endings of 5 low-index faces that aren't polar, each in its smallest cell, at chemical potentials midway between those of the film's equilibria with its two neighbouring solids. In rev-vdW-DF2's tests of this slab with Cl, CO and an adatom, a finer k-mesh than the energies' moved an energy of adsorption by up to 0.02 eV (1.3%), a wider cell (where the site was the same) by 0.02 eV (1.4%), and more held layers by 0.09 eV (6.0%), where the percentages are of those energies' mean size. The film is taken to be this form of the crystal, though it may grow in another, or be amorphous. The clean slab has no moment in rev-vdW-DF2, but r²SCAN+rVV10 has a magnetic state that is 5 meV an atom lower, which isn't used.", "method": "Plane-wave PAW DFT. rev-vdW-DF2 made the structures and vibrations, from starts that learned potentials proposed, and r²SCAN+rVV10, optB88-vdW and RPBE are single points on those structures. optB88-vdW is close kin to rev-vdW-DF2, so their agreement shows little, and RPBE has no dispersion, so it binds large fragments too weakly. A star marks what is adsorbed. Each fragment is alone in its cell on a clean face, where a film that grows is crowded and rough. Energies are electronic, with no zero-point energy unless they say so. The slab is Al48Ti36, with its lowest 48 atoms held, in a cell of 1.37 nm² by 25 Å, with a dipole correction. Its k-mesh is 2×2 shifted for structures and 3×3 for energies, which are extrapolated from a Gaussian smearing of 0.2 eV. Each energy had a search for lower electronic states. rev-vdW-DF2's also tested for a magnet, and the other methods have spin only where it found one. Free molecules and solids were relaxed in rev-vdW-DF2 too, in cells and meshes of their own, and each method has one cutoff for them and the slab. Atoms count as bonded within 1.22 times the sum of their covalent radii plus 0.1 Å, and hollows of different stacking aren't told apart. Wavenumbers are with the slab held still, so by the reduced mass the stretch of a bond to one of its atoms is too low, by up to about half where that atom is much the lighter.", "search": "The learned potential PET-MAD relaxed 112 starts, which were made by docking it at random sites. It then tried 96 changes to the lowest. Another learned potential relaxed 144 more starts. DFT relaxed 3 of the proposed structures.", "known_errors": ["Against 9 binding energies of H, O and small molecules on Ru, Rh and Ir, derived from measurements, the mean absolute error was 0.33 eV (29% of the mean size) in rev-vdW-DF2, 0.49 (43%) in r²SCAN+rVV10, 0.33 (29%) in optB88-vdW and 0.29 (25%) in RPBE. In rev-vdW-DF2, all of them were too strong. RPBE's error is mostly that of NH₃ and two alkanes, which it binds too weakly or not at all. In rev-vdW-DF2, 7 differences between them of over 0.2 eV (0.61 on average) were 25% off, and 100% had the right sign. So rev-vdW-DF2 missed our pass mark (0.2 eV and 25%, with differences under 50% off and 85% right in sign). Trends between faces are barely tested. No measured case had a halogen, a precursor or a large ligand, or was on Mo or a compound.", "In all 26 whole reactions that were checked against tabulated enthalpies (of metal halides, carbonyls and RuO₄), all four methods put the way from the gaseous precursor to the film too far uphill, by a mean 1.6 to 1.9 eV a molecule (47% to 57% of the mean size). Their spread doesn't show this error, and how it's shared among the steps is unknown.", "A random 75 early fragments were searched again, about three times as hard and from another seed. In rev-vdW-DF2 that found a state over 0.1 eV lower (3% of a mean formation energy) in 6 of them, by at most 0.8 eV. The larger ones among them had had about 50 to 65 starts on PET-MAD, where later ones have 112."], "first_starts_that_became_something_else_on_PET-MAD": {"Ti(C2H5)Br2* + Br*": 3, "TiBr3* + C2H5*": 1}, "formation_energy_eV": {"reaction": "Ti(solid) + 3 HBr(g) + 2 CH4(g) → Ti(C2H5)Br3* + 3 H2(g)", "rev-vdW-DF2": -4.61, "r²SCAN+rVV10": -4.88, "optB88-vdW": -4.88, "RPBE": -2.92, "range": "1.96 eV, 45% of their mean size (0.27 eV without RPBE)", "signs": "agree"}, "in_rev-vdW-DF2": {"bonded": "Ti to 4 Al and 1 Ti; Br to 1 Al (×3); C to 1 Al", "bonds_to_the_slab_Å": {"Ti1–Al(s)": [2.74, 2.91, 2.98, 3.0], "Ti1–Ti(s)": [2.75], "Br2–Al(s)": [2.5], "Br3–Al(s)": [2.54], "Br4–Al(s)": [2.52], "C5–Al(s)": [2.17]}, "own_bonds_Å": {"Ti1–Br2": 2.67, "Ti1–Br3": 2.62, "Ti1–Br4": 2.61, "Ti1–C5": 2.38, "Ti1–H7": 2.1, "C5–C8": 1.54}, "bader_charge_e": -1.65, "bader_charges_e": {"Ti1": 1.15, "Br2": -0.72, "Br3": -0.7, "Br4": -0.69, "C5": -0.64, "C8": 0.01}, "work_function_eV": {"clean": 4.29, "with_it": 4.47}, "d_band_centre_of_the_bonded_atoms_when_clean_eV": 1.13, "largest_move_of_a_slab_atom_Å": 0.21, "poses_and_their_eV_above_it_on_the_structures_mesh": [["Ti to 4 Al and 1 Ti; Br to 1 Al (×3); C to 1 Al", 0.0], ["Ti to 4 Al and 1 Ti; Br to 1 Al (×3); C to 1 Al", 0.02], ["Ti to 4 Al and 1 Ti; Br to 1 Al (×3); C to 1 Al", 0.11]], "structure_Å": "Ti1 0.00 0.00 1.58; Br2 1.82 -1.66 2.59; Br3 1.64 1.81 2.52; Br4 -1.68 -1.74 2.57; C5 -1.66 1.53 2.36; H6 -1.26 2.56 2.42; H7 -1.06 0.97 3.12; C8 -3.10 1.50 2.88; H9 -3.14 1.75 3.95; H10 -3.56 0.51 2.75; H11 -3.73 2.23 2.34; Ti(s) 0.09 -0.06 -1.17; Al(s) 2.20 1.35 0.09; Al(s) -1.95 1.36 0.21; Al(s) -2.01 -1.48 0.08; Al(s) 2.19 -1.45 0.13"}, "run_times": ["a search for a fragment's poses with the learned potential PET-MAD (95 atoms): 1,542 s on 16 vCPUs (Intel Xeon).", "relaxations with a learned potential, and not DFT (95 atoms): 27 s on one shared H100.", "rev-vdW-DF2 relaxation of a slab, 4 runs (84 to 95 atoms): 24 to 226 s each on 16 vCPUs (AMD EPYC, Intel Xeon).", "rev-vdW-DF2 single point on a slab, with a search for lower electronic states, 3 runs (84 to 95 atoms): 22 to 607 s each on 16 vCPUs (AMD EPYC, Intel Xeon).", "r²SCAN+rVV10 single point on a slab, with a search for lower electronic states, 2 runs (84 to 95 atoms): 85 to 139 s each on 16 vCPUs (AMD EPYC).", "optB88-vdW single point on a slab, with a search for lower electronic states, 2 runs (84 to 95 atoms): 35 to 51 s each on 16 vCPUs (AMD EPYC).", "RPBE single point on a slab, with a search for lower electronic states, 2 runs (84 to 95 atoms): 26 to 52 s each on 16 vCPUs (AMD EPYC, Intel Xeon).", "rev-vdW-DF2 force constants of an adsorbate by finite differences in the DFT code, 2 runs (95 atoms): 617 to 681 s each on 16 vCPUs (AMD EPYC)."]}